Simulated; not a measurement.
{"material": "amorphous Ga₀.₈Y₀.₂O₁.₅ on GaN", "family": "amorphous insulators on GaN and silicon carbide", "design": {"channel": "GaN", "host": "Ga", "guest": "Y", "share": 0.2, "nitrogen": 0}, "what": "one periodic stack of amorphous Ga₀.₈Y₀.₂O₁.₅ and GaN(0001), with two interfaces", "formula": "Ga160Y10H18N120O84", "method": "Quenched from the melt with the learned potential PET-MAD, and partly relaxed in r²SCAN with the channel's inner planes held. The barriers use this stack's line-up, HSE06 edges for the channel, and dielectric-dependent PBE0 edges for the vibrating glass. The channel is two mirrored halves, whose backs are capped with hydrogen and face each other across a gap.", "check_against_measurements": {"summary": "Barriers for holes were compared with 18 photoemission values from three groups, mostly of simple oxides on GaN. A change of insulator within one group's values was 0.63 eV off, against 1.03 eV for predicting no change, but among the metal oxides alone it was hardly better than predicting no change. Barriers for electrons failed the same check (1.6 eV off, no better than no change), and oxynitrides, the interface's own dipole and the other properties are unchecked.", "properties": {"barrier for holes": {"bar": "missed, with an error in a change of 0.63 eV, where 0.5 was allowed and predicting no change gives 1.03", "least_change_taken_as_resolved": "0.65 eV"}}, "failed": {"barrier for electrons": "an error in a change of 1.63 eV, against a bar of 0.50 and 1.60 for predicting no change"}}, "known_limit": "Against 12 measured cases on GaN and SiC, ten of this method's conduction edges were within about 0.8 eV, as often high as low. MgO's was about 3 eV too low, and that of an oxide of Al and Ti 1.5 eV too high. So a change in the barrier for electrons between insulators was no better than predicting none.", "caveats": ["By our own rule, a cell is partly crystallised if its cations' strongest Bragg peak is over half a perfect crystal's. Glassy ones have 0.15 to 0.4 of it, and some lie between.", "The hybrid's gaps of these glasses can miss those of real films by about 2 eV either way. Silica's is 9.9 eV against a measured 8.9 (Afanas'ev and Stesmans, 2000), and MgO's barriers on GaN are 2.3 eV for holes and 0.1 for electrons, against a measured 1.2 and 2.8 (Supardan and colleagues, 2019)."], "against_photoemission": "This very pair wasn't compared. In the check's Ga₂O₃ on GaN, the insulator's conduction edge over the channel's valence edge is 0.38 eV below one group's measured value, and the barrier for holes is within 0.1 eV of one group's measured value. This design may miss by another amount.", "quench_ps": 13.8, "partly_crystallised": false, "strongest_bragg_peak_of_the_cations": 0.189, "barriers_ev": {"electrons": 0.545, "holes": 1.208}, "r2scan_gap_at_one_k_point_ev": 2.3, "largest_force_left_ev_angstrom": 0.089, "structure_from_learned_potential": {"lattice_angstrom": [[9.567, 5.524, 0.0], [-9.567, 5.524, 0.0], [0.0, 0.0, 47.025]], "sites_fractional": [["Ga", 0.0049, 0.499, 0.5958], ["Ga", 0.1649, 0.8296, 0.5945], ["Ga", 0.0036, 0.9984, 0.5966], ["Ga", 0.1663, 0.3293, 0.5981], ["Ga", 0.3333, 0.6713, 0.5973], ["Ga", 0.3342, 0.163, 0.596], ["Ga", 0.499, 0.5001, 0.5945], ["Ga", 0.6683, 0.8311, 0.5983], ["Ga", 0.5037, 0.9996, 0.5979], ["Ga", 0.6661, 0.3336, 0.5941], ["Ga", 0.8352, 0.6652, 0.5953], ["Ga", 0.8343, 0.1688, 0.5977], ["N", 0.1686, 0.6665, 0.5817], ["N", 0.3362, 0.9973, 0.5834], ["N", 0.1683, 0.1651, 0.583], ["N", 0.3301, 0.5006, 0.5842], ["N", 0.5043, 0.834, 0.5838], ["N", 0.4974, 0.3312, 0.5822], ["N", 0.6682, 0.6666, 0.5823], ["N", 0.8347, 0.0002, 0.5847], ["N", 0.6671, 0.1664, 0.5829], ["N", 0.8367, 0.4992, 0.5828], ["N", 0.9995, 0.8312, 0.5818], ["N", 0.0022, 0.3304, 0.583], ["Ga", 0.1672, 0.6665, 0.5409], ["Ga", 0.3344, 0.9998, 0.5416], ["Ga", 0.1667, 0.1667, 0.5416], ["Ga", 0.3319, 0.5, 0.542], ["Ga", 0.5008, 0.8335, 0.5421], ["Ga", 0.4993, 0.3328, 0.5409], ["Ga", 0.6671, 0.6674, 0.5412], ["Ga", 0.8333, 0.0, 0.5424], ["Ga", 0.6668, 0.1659, 0.5415], ["Ga", 0.8344, 0.5003, 0.5411], ["Ga", 0.9998, 0.8332, 0.5408], ["Ga", 0.0003, 0.3325, 0.5417], ["N", 0.0, 0.5, 0.5278], ["N", 0.1667, 0.8333, 0.5278], ["N", 0.0, 0.0, 0.5278], ["N", 0.1667, 0.3333, 0.5278], ["N", 0.3333, 0.6667, 0.5278], ["N", 0.3333, 0.1667, 0.5278], ["N", 0.5, 0.5, 0.5278], ["N", 0.6667, 0.8333, 0.5278], ["N", 0.5, 0.0, 0.5278], ["N", 0.6667, 0.3333, 0.5278], ["N", 0.8333, 0.6667, 0.5278], ["N", 0.8333, 0.1667, 0.5278], ["Ga", 0.0, 0.5, 0.4862], ["Ga", 0.1667, 0.8333, 0.4862], ["Ga", 0.0, 0.0, 0.4862], ["Ga", 0.1667, 0.3333, 0.4862], ["Ga", 0.3333, 0.6667, 0.4862], ["Ga", 0.3333, 0.1667, 0.4862], ["Ga", 0.5, 0.5, 0.4862], ["Ga", 0.6667, 0.8333, 0.4862], ["Ga", 0.5, 0.0, 0.4862], ["Ga", 0.6667, 0.3333, 0.4862], ["Ga", 0.8333, 0.6667, 0.4862], ["Ga", 0.8333, 0.1667, 0.4862], ["N", 0.1667, 0.6667, 0.4726], ["N", 0.3333, 1.0, 0.4726], ["N", 0.1667, 0.1667, 0.4726], ["N", 0.3333, 0.5, 0.4726], ["N", 0.5, 0.8333, 0.4726], ["N", 0.5, 0.3333, 0.4726], ["N", 0.6667, 0.6667, 0.4726], ["N", 0.8333, 1.0, 0.4726], ["N", 0.6667, 0.1667, 0.4726], ["N", 0.8333, 0.5, 0.4726], ["N", 0.0, 0.8333, 0.4726], ["N", 1.0, 0.3333, 0.4726], ["Ga", 0.1667, 0.6667, 0.431], ["Ga", 0.3333, 1.0, 0.431], ["Ga", 0.1667, 0.1667, 0.431], ["Ga", 0.3333, 0.5, 0.431], ["Ga", 0.5, 0.8333, 0.431], ["Ga", 0.5, 0.3333, 0.431], ["Ga", 0.6667, 0.6667, 0.431], ["Ga", 0.8333, 1.0, 0.431], ["Ga", 0.6667, 0.1667, 0.431], ["Ga", 0.8333, 0.5, 0.431], ["Ga", 0.0, 0.8333, 0.431], ["Ga", 1.0, 0.3333, 0.431], ["N", 0.0, 0.5, 0.4174], ["N", 0.1667, 0.8333, 0.4174], ["N", 0.0, 0.0, 0.4174], ["N", 0.1667, 0.3333, 0.4174], ["N", 0.3333, 0.6667, 0.4174], ["N", 0.3333, 0.1667, 0.4174], ["N", 0.5, 0.5, 0.4174], ["N", 0.6667, 0.8333, 0.4174], ["N", 0.5, 0.0, 0.4174], ["N", 0.6667, 0.3333, 0.4174], ["N", 0.8333, 0.6667, 0.4174], ["N", 0.8333, 0.1667, 0.4174], ["Ga", 0.0, 0.5, 0.3757], ["Ga", 0.1667, 0.8333, 0.3757], ["Ga", 0.0, 0.0, 0.3757], ["Ga", 0.1667, 0.3333, 0.3757], ["Ga", 0.3333, 0.6667, 0.3757], ["Ga", 0.3333, 0.1667, 0.3757], ["Ga", 0.5, 0.5, 0.3757], ["Ga", 0.6667, 0.8333, 0.3757], ["Ga", 0.5, 0.0, 0.3757], ["Ga", 0.6667, 0.3333, 0.3757], ["Ga", 0.8333, 0.6667, 0.3757], ["Ga", 0.8333, 0.1667, 0.3757], ["N", 0.1667, 0.6667, 0.3621], ["N", 0.3333, 1.0, 0.3621], ["N", 0.1667, 0.1667, 0.3621], ["N", 0.3333, 0.5, 0.3621], ["N", 0.5, 0.8333, 0.3621], ["N", 0.5, 0.3333, 0.3621], ["N", 0.6667, 0.6667, 0.3621], ["N", 0.8333, 1.0, 0.3621], ["N", 0.6667, 0.1667, 0.3621], ["N", 0.8333, 0.5, 0.3621], ["N", 0.0, 0.8333, 0.3621], ["N", 1.0, 0.3333, 0.3621], ["H", 0.3333, 1.0, 0.3404], ["H", 0.1667, 0.1667, 0.3404], ["H", 0.3333, 0.5, 0.3404], ["H", 0.5, 0.8333, 0.3404], ["H", 0.6667, 0.6667, 0.3404], ["H", 0.6667, 0.1667, 0.3404], ["H", 0.8333, 0.5, 0.3404], ["H", 0.0, 0.8333, 0.3404], ["H", 1.0, 0.3333, 0.3404], ["Ga", 0.9984, 0.5014, 0.9997], ["Ga", 0.1681, 0.8372, 0.9994], ["Ga", 0.0009, 0.001, 0.9995], ["Ga", 0.1677, 0.3325, 0.002], ["Ga", 0.3279, 0.6649, 0.0026], ["Ga", 0.3398, 0.1703, 0.9992], ["Ga", 0.5017, 0.5021, 0.9995], ["Ga", 0.6697, 0.8303, 0.0004], ["Ga", 0.5051, 0.9996, 0.9996], ["Ga", 0.6675, 0.3305, 0.0015], ["Ga", 0.8319, 0.6623, 0.9985], ["Ga", 0.8344, 0.1673, 0.0001], ["N", 0.1629, 0.6691, 0.0142], ["N", 0.3376, 0.0014, 0.0127], ["N", 0.1702, 0.1658, 0.0137], ["N", 0.3343, 0.5, 0.0142], ["N", 0.4999, 0.83, 0.0134], ["N", 0.5025, 0.3362, 0.0134], ["N", 0.6681, 0.6644, 0.0139], ["N", 0.8347, 0.0007, 0.0135], ["N", 0.6687, 0.1649, 0.0144], ["N", 0.8328, 0.4984, 0.0141], ["N", 0.9985, 0.8326, 0.0123], ["N", 0.0007, 0.3355, 0.0135], ["Ga", 0.1655, 0.6669, 0.0554], ["Ga", 0.3341, 0.0002, 0.0547], ["Ga", 0.1673, 0.1661, 0.0551], ["Ga", 0.3341, 0.4999, 0.0556], ["Ga", 0.5005, 0.8334, 0.0551], ["Ga", 0.5001, 0.3338, 0.055], ["Ga", 0.6671, 0.666, 0.0551], ["Ga", 0.8338, 0.0002, 0.055], ["Ga", 0.6671, 0.1663, 0.0555], ["Ga", 0.8335, 0.5003, 0.0552], ["Ga", 0.9994, 0.8329, 0.0545], ["Ga", 0.9998, 0.334, 0.0552], ["N", 0.0, 0.5, 0.0688], ["N", 0.1667, 0.8333, 0.0688], ["N", 0.0, 0.0, 0.0688], ["N", 0.1667, 0.3333, 0.0688], ["N", 0.3333, 0.6667, 0.0688], ["N", 0.3333, 0.1667, 0.0688], ["N", 0.5, 0.5, 0.0688], ["N", 0.6667, 0.8333, 0.0688], ["N", 0.5, 0.0, 0.0688], ["N", 0.6667, 0.3333, 0.0688], ["N", 0.8333, 0.6667, 0.0688], ["N", 0.8333, 0.1667, 0.0688], ["Ga", 0.0, 0.5, 0.1105], ["Ga", 0.1667, 0.8333, 0.1105], ["Ga", 0.0, 0.0, 0.1105], ["Ga", 0.1667, 0.3333, 0.1105], ["Ga", 0.3333, 0.6667, 0.1105], ["Ga", 0.3333, 0.1667, 0.1105], ["Ga", 0.5, 0.5, 0.1105], ["Ga", 0.6667, 0.8333, 0.1105], ["Ga", 0.5, 0.0, 0.1105], ["Ga", 0.6667, 0.3333, 0.1105], ["Ga", 0.8333, 0.6667, 0.1105], ["Ga", 0.8333, 0.1667, 0.1105], ["N", 0.1667, 0.6667, 0.1241], ["N", 0.3333, 1.0, 0.1241], ["N", 0.1667, 0.1667, 0.1241], ["N", 0.3333, 0.5, 0.1241], ["N", 0.5, 0.8333, 0.1241], ["N", 0.5, 0.3333, 0.1241], ["N", 0.6667, 0.6667, 0.1241], ["N", 0.8333, 1.0, 0.1241], ["N", 0.6667, 0.1667, 0.1241], ["N", 0.8333, 0.5, 0.1241], ["N", 0.0, 0.8333, 0.1241], ["N", 1.0, 0.3333, 0.1241], ["Ga", 0.1667, 0.6667, 0.1657], ["Ga", 0.3333, 1.0, 0.1657], ["Ga", 0.1667, 0.1667, 0.1657], ["Ga", 0.3333, 0.5, 0.1657], ["Ga", 0.5, 0.8333, 0.1657], ["Ga", 0.5, 0.3333, 0.1657], ["Ga", 0.6667, 0.6667, 0.1657], ["Ga", 0.8333, 1.0, 0.1657], ["Ga", 0.6667, 0.1667, 0.1657], ["Ga", 0.8333, 0.5, 0.1657], ["Ga", 0.0, 0.8333, 0.1657], ["Ga", 1.0, 0.3333, 0.1657], ["N", 0.0, 0.5, 0.1793], ["N", 0.1667, 0.8333, 0.1793], ["N", 0.0, 0.0, 0.1793], ["N", 0.1667, 0.3333, 0.1793], ["N", 0.3333, 0.6667, 0.1793], ["N", 0.3333, 0.1667, 0.1793], ["N", 0.5, 0.5, 0.1793], ["N", 0.6667, 0.8333, 0.1793], ["N", 0.5, 0.0, 0.1793], ["N", 0.6667, 0.3333, 0.1793], ["N", 0.8333, 0.6667, 0.1793], ["N", 0.8333, 0.1667, 0.1793], ["Ga", 0.0, 0.5, 0.2209], ["Ga", 0.1667, 0.8333, 0.2209], ["Ga", 0.0, 0.0, 0.2209], ["Ga", 0.1667, 0.3333, 0.2209], ["Ga", 0.3333, 0.6667, 0.2209], ["Ga", 0.3333, 0.1667, 0.2209], ["Ga", 0.5, 0.5, 0.2209], ["Ga", 0.6667, 0.8333, 0.2209], ["Ga", 0.5, 0.0, 0.2209], ["Ga", 0.6667, 0.3333, 0.2209], ["Ga", 0.8333, 0.6667, 0.2209], ["Ga", 0.8333, 0.1667, 0.2209], ["N", 0.1667, 0.6667, 0.2345], ["N", 0.3333, 1.0, 0.2345], ["N", 0.1667, 0.1667, 0.2345], ["N", 0.3333, 0.5, 0.2345], ["N", 0.5, 0.8333, 0.2345], ["N", 0.5, 0.3333, 0.2345], ["N", 0.6667, 0.6667, 0.2345], ["N", 0.8333, 1.0, 0.2345], ["N", 0.6667, 0.1667, 0.2345], ["N", 0.8333, 0.5, 0.2345], ["N", 0.0, 0.8333, 0.2345], ["N", 1.0, 0.3333, 0.2345], ["H", 0.3333, 1.0, 0.2562], ["H", 0.1667, 0.1667, 0.2562], ["H", 0.3333, 0.5, 0.2562], ["H", 0.5, 0.8333, 0.2562], ["H", 0.6667, 0.6667, 0.2562], ["H", 0.6667, 0.1667, 0.2562], ["H", 0.8333, 0.5, 0.2562], ["H", 0.0, 0.8333, 0.2562], ["H", 1.0, 0.3333, 0.2562], ["O", 0.4571, 0.5871, 0.7173], ["Ga", 0.3264, 0.6478, 0.8959], ["Ga", 0.8392, 0.828, 0.6505], ["O", 0.4724, 0.4677, 0.8514], ["O", 0.0706, 0.173, 0.9093], ["O", 0.6218, 0.3807, 0.7308], ["O", 0.5633, 0.1099, 0.7872], ["O", 0.3561, 0.2278, 0.9055], ["O", 0.7394, 0.1411, 0.8662], ["O", 0.368, 0.6433, 0.8578], ["O", 0.0761, 0.823, 0.7264], ["O", 0.3591, 0.1762, 0.96], ["O", 0.2791, 0.6322, 0.964], ["O", 0.4642, 0.7102, 0.9238], ["O", 0.8967, 0.8702, 0.7974], ["O", 0.2895, 0.3258, 0.7355], ["Ga", 0.9865, 0.8558, 0.7601], ["O", 0.852, 0.9663, 0.8612], ["O", 0.9115, 0.7353, 0.9005], ["Ga", 0.2642, 0.2459, 0.6579], ["Y", 0.1841, 0.0253, 0.9328], ["O", 0.0076, 0.9632, 0.6352], ["O", 0.6359, 0.8636, 0.8248], ["Ga", 0.2564, 0.8777, 0.721], ["O", 0.6987, 0.008, 0.9161], ["Ga", 0.0112, 0.1823, 0.9455], ["Ga", 0.6846, 0.2776, 0.7111], ["O", 0.2847, 0.9017, 0.6809], ["O", 0.5518, 0.8584, 0.7574], ["O", 0.9215, 0.5047, 0.7379], ["O", 0.8183, 0.6565, 0.6354], ["Ga", 0.4517, 0.7479, 0.7265], ["O", 0.4677, 0.9089, 0.8725], ["Ga", 0.5726, 0.0397, 0.754], ["O", 0.8143, 0.3465, 0.6822], ["O", 0.8134, 0.3247, 0.7997], ["Ga", 0.0081, 0.0171, 0.7029], ["Ga", 0.9923, 0.7888, 0.8161], ["O", 0.1775, 0.6752, 0.9071], ["O", 0.0451, 0.5088, 0.6336], ["Ga", 0.4996, 0.7891, 0.7956], ["O", 0.1558, 0.2982, 0.6375], ["O", 0.552, 0.0053, 0.9617], ["O", 0.1909, 0.2882, 0.8573], ["Ga", 0.6601, 0.9499, 0.8777], ["O", 0.6621, 0.3365, 0.8565], ["Ga", 0.0383, 0.5359, 0.8322], ["O", 0.6558, 0.343, 0.6338], ["Ga", 0.0875, 0.7744, 0.8818], ["O", 0.3147, 0.1385, 0.6355], ["Y", 0.4659, 0.6384, 0.6642], ["O", 0.6767, 0.8145, 0.9617], ["Ga", 0.7891, 0.3224, 0.879], ["O", 0.8033, 0.6288, 0.9602], ["O", 0.243, 0.5241, 0.6776], ["O", 0.2254, 0.945, 0.8944], ["O", 0.0743, 0.3947, 0.7166], ["Ga", 0.0895, 0.5687, 0.7207], ["O", 0.4408, 0.1246, 0.832], ["Ga", 0.6295, 0.2386, 0.8172], ["O", 0.5647, 0.1412, 0.6854], ["O", 0.9336, 0.1452, 0.8198], ["Ga", 0.7003, 0.1672, 0.9368], ["O", 0.0374, 0.0282, 0.7422], ["Ga", 0.1522, 0.6746, 0.9456], ["Ga", 0.3215, 0.5031, 0.9477], ["O", 0.3971, 0.0093, 0.7429], ["O", 0.1554, 0.708, 0.8509], ["O", 0.987, 0.5288, 0.9602], ["Ga", 0.9556, 0.289, 0.7977], ["Y", 0.9695, 0.1985, 0.8661], ["O", 0.4809, 0.5059, 0.9599], ["Ga", 0.5108, 0.4396, 0.7131], ["O", 0.0191, 0.0288, 0.9604], ["O", 0.2782, 0.4667, 0.9094], ["O", 0.6478, 0.7591, 0.8826], ["O", 0.8274, 0.6878, 0.7513], ["Ga", 0.6879, 0.2129, 0.6532], ["O", 0.5391, 0.0298, 0.6368], ["Ga", 0.5076, 0.2844, 0.9342], ["Y", 0.8753, 0.6453, 0.7082], ["Ga", 0.1819, 0.9669, 0.6547], ["O", 0.9463, 0.1428, 0.6974], ["O", 0.2556, 0.2063, 0.7916], ["O", 0.175, 0.8418, 0.9594], ["Y", 0.3355, 0.0397, 0.7922], ["O", 0.962, 0.4052, 0.8609], ["Y", 0.4331, 0.096, 0.8774], ["Ga", 0.5753, 0.8768, 0.9416], ["O", 0.1507, 0.8124, 0.6339], ["Ga", 0.8068, 0.4749, 0.9418], ["O", 0.937, 0.6015, 0.8115], ["O", 0.8882, 0.8421, 0.688], ["Ga", 0.8291, 0.9545, 0.8205], ["O", 0.6722, 0.3119, 0.9623], ["O", 0.1216, 0.8682, 0.7862], ["O", 0.6578, 0.5516, 0.6856], ["Ga", 0.1583, 0.199, 0.7603], ["O", 0.0557, 0.6252, 0.6858], ["O", 0.5072, 0.8334, 0.6911], ["Ga", 0.9225, 0.2221, 0.7297], ["O", 0.3778, 0.3811, 0.6831], ["O", 0.2678, 0.7116, 0.7308], ["O", 0.8349, 0.2025, 0.6361], ["Ga", 0.5526, 0.6673, 0.8457], ["Ga", 0.6329, 0.4721, 0.8402], ["O", 0.7342, 0.6651, 0.8407], ["O", 0.5019, 0.4982, 0.6336], ["Ga", 0.3474, 0.7926, 0.8444], ["Ga", 0.2556, 0.3057, 0.8931], ["O", 0.3427, 0.7088, 0.6365], ["Y", 0.0104, 0.3493, 0.6658], ["O", 0.6117, 0.395, 0.8043], ["O", 0.8544, 0.1806, 0.9602], ["O", 0.0188, 0.8492, 0.8522], ["Ga", 0.841, 0.7934, 0.8704], ["O", 0.4598, 0.6142, 0.8059], ["O", 0.7343, 0.1718, 0.7348], ["O", 0.1712, 0.0852, 0.6819], ["O", 0.1681, 0.3356, 0.9623], ["O", 0.369, 0.8365, 0.8068], ["Ga", 0.6565, 0.4973, 0.6488], ["Ga", 0.1695, 0.6706, 0.6538], ["Y", 0.7924, 0.4956, 0.7748], ["Y", 0.6655, 0.6578, 0.9289], ["O", 0.6732, 0.8108, 0.6379], ["O", 0.5531, 0.1615, 0.9158], ["O", 0.1163, 0.448, 0.8106], ["O", 0.6458, 0.4556, 0.9197], ["Ga", 0.2623, 0.4309, 0.7091], ["Ga", 0.4685, 0.9572, 0.6724], ["O", 0.8311, 0.346, 0.9169], ["Y", 0.3003, 0.3985, 0.8193], ["O", 0.0051, 0.2343, 0.7642]]}, "structure_after_r2scan": {"lattice_angstrom": [[9.567, 5.524, 0.0], [-9.567, 5.524, 0.0], [0.0, 0.0, 47.025]], "sites_fractional": [["Ga", 0.0039, 0.499, 0.596], ["Ga", 0.1642, 0.8293, 0.595], ["Ga", 0.0026, 0.9983, 0.5965], ["Ga", 0.1651, 0.3291, 0.5978], ["Ga", 0.3326, 0.6716, 0.5971], ["Ga", 0.3331, 0.1628, 0.5962], ["Ga", 0.4984, 0.5006, 0.5946], ["Ga", 0.667, 0.8312, 0.5982], ["Ga", 0.5029, 0.9999, 0.5982], ["Ga", 0.6652, 0.3338, 0.5945], ["Ga", 0.8344, 0.6656, 0.5957], ["Ga", 0.8328, 0.1688, 0.5976], ["N", 0.1676, 0.6666, 0.5818], ["N", 0.3351, 0.9971, 0.5835], ["N", 0.1675, 0.1649, 0.5829], ["N", 0.3296, 0.5008, 0.584], ["N", 0.5037, 0.8348, 0.5838], ["N", 0.4966, 0.3314, 0.5824], ["N", 0.6678, 0.6669, 0.5823], ["N", 0.834, 0.0005, 0.5847], ["N", 0.6659, 0.1668, 0.5829], ["N", 0.8357, 0.4995, 0.583], ["N", 0.9991, 0.831, 0.582], ["N", 0.0012, 0.3307, 0.583], ["Ga", 0.167, 0.6666, 0.541], ["Ga", 0.3342, 0.9997, 0.5417], ["Ga", 0.1666, 0.1667, 0.5416], ["Ga", 0.3319, 0.5001, 0.5419], ["Ga", 0.5009, 0.8338, 0.542], ["Ga", 0.4992, 0.3328, 0.541], ["Ga", 0.6672, 0.6675, 0.5412], ["Ga", 0.8332, 0.0001, 0.5424], ["Ga", 0.6666, 0.1661, 0.5416], ["Ga", 0.8343, 0.5005, 0.5413], ["Ga", 0.9998, 0.8331, 0.541], ["Ga", 0.0003, 0.3327, 0.5417], ["N", 0.0, 0.5, 0.5278], ["N", 0.1667, 0.8333, 0.5278], ["N", 0.0, 0.0, 0.5278], ["N", 0.1667, 0.3333, 0.5278], ["N", 0.3333, 0.6667, 0.5278], ["N", 0.3333, 0.1667, 0.5278], ["N", 0.5, 0.5, 0.5278], ["N", 0.6667, 0.8333, 0.5278], ["N", 0.5, 0.0, 0.5278], ["N", 0.6667, 0.3333, 0.5278], ["N", 0.8333, 0.6667, 0.5278], ["N", 0.8333, 0.1667, 0.5278], ["Ga", 0.0, 0.5, 0.4862], ["Ga", 0.1667, 0.8333, 0.4862], ["Ga", 0.0, 0.0, 0.4862], ["Ga", 0.1667, 0.3333, 0.4862], ["Ga", 0.3333, 0.6667, 0.4862], ["Ga", 0.3333, 0.1667, 0.4862], ["Ga", 0.5, 0.5, 0.4862], ["Ga", 0.6667, 0.8333, 0.4862], ["Ga", 0.5, 0.0, 0.4862], ["Ga", 0.6667, 0.3333, 0.4862], ["Ga", 0.8333, 0.6667, 0.4862], ["Ga", 0.8333, 0.1667, 0.4862], ["N", 0.1667, 0.6667, 0.4726], ["N", 0.3333, 1.0, 0.4726], ["N", 0.1667, 0.1667, 0.4726], ["N", 0.3333, 0.5, 0.4726], ["N", 0.5, 0.8333, 0.4726], ["N", 0.5, 0.3333, 0.4726], ["N", 0.6667, 0.6667, 0.4726], ["N", 0.8333, 1.0, 0.4726], ["N", 0.6667, 0.1667, 0.4726], ["N", 0.8333, 0.5, 0.4726], ["N", 0.0, 0.8333, 0.4726], ["N", 1.0, 0.3333, 0.4726], ["Ga", 0.1667, 0.6667, 0.431], ["Ga", 0.3333, 1.0, 0.431], ["Ga", 0.1667, 0.1667, 0.431], ["Ga", 0.3333, 0.5, 0.431], ["Ga", 0.5, 0.8333, 0.431], ["Ga", 0.5, 0.3333, 0.431], ["Ga", 0.6667, 0.6667, 0.431], ["Ga", 0.8333, 1.0, 0.431], ["Ga", 0.6667, 0.1667, 0.431], ["Ga", 0.8333, 0.5, 0.431], ["Ga", 0.0, 0.8333, 0.431], ["Ga", 1.0, 0.3333, 0.431], ["N", 0.0, 0.5, 0.4174], ["N", 0.1667, 0.8333, 0.4174], ["N", 0.0, 0.0, 0.4174], ["N", 0.1667, 0.3333, 0.4174], ["N", 0.3333, 0.6667, 0.4174], ["N", 0.3333, 0.1667, 0.4174], ["N", 0.5, 0.5, 0.4174], ["N", 0.6667, 0.8333, 0.4174], ["N", 0.5, 0.0, 0.4174], ["N", 0.6667, 0.3333, 0.4174], ["N", 0.8333, 0.6667, 0.4174], ["N", 0.8333, 0.1667, 0.4174], ["Ga", 0.0, 0.5, 0.3757], ["Ga", 0.1667, 0.8333, 0.3757], ["Ga", 0.0, 0.0, 0.3757], ["Ga", 0.1667, 0.3333, 0.3757], ["Ga", 0.3333, 0.6667, 0.3757], ["Ga", 0.3333, 0.1667, 0.3757], ["Ga", 0.5, 0.5, 0.3757], ["Ga", 0.6667, 0.8333, 0.3757], ["Ga", 0.5, 0.0, 0.3757], ["Ga", 0.6667, 0.3333, 0.3757], ["Ga", 0.8333, 0.6667, 0.3757], ["Ga", 0.8333, 0.1667, 0.3757], ["N", 0.1667, 0.6667, 0.3621], ["N", 0.3333, 1.0, 0.3621], ["N", 0.1667, 0.1667, 0.3621], ["N", 0.3333, 0.5, 0.3621], ["N", 0.5, 0.8333, 0.3621], ["N", 0.5, 0.3333, 0.3621], ["N", 0.6667, 0.6667, 0.3621], ["N", 0.8333, 1.0, 0.3621], ["N", 0.6667, 0.1667, 0.3621], ["N", 0.8333, 0.5, 0.3621], ["N", 0.0, 0.8333, 0.3621], ["N", 1.0, 0.3333, 0.3621], ["H", 0.3333, 1.0, 0.3404], ["H", 0.1667, 0.1667, 0.3404], ["H", 0.3333, 0.5, 0.3404], ["H", 0.5, 0.8333, 0.3404], ["H", 0.6667, 0.6667, 0.3404], ["H", 0.6667, 0.1667, 0.3404], ["H", 0.8333, 0.5, 0.3404], ["H", 0.0, 0.8333, 0.3404], ["H", 1.0, 0.3333, 0.3404], ["Ga", 0.997, 0.5022, 0.9996], ["Ga", 0.1669, 0.8376, 0.9996], ["Ga", 0.0001, 0.0024, 0.9993], ["Ga", 0.1666, 0.3335, 0.0016], ["Ga", 0.3267, 0.6656, 0.0026], ["Ga", 0.3389, 0.1715, 0.9993], ["Ga", 0.5002, 0.5033, 0.9994], ["Ga", 0.6686, 0.8314, 0.0003], ["Ga", 0.5039, 0.0005, 0.9997], ["Ga", 0.6664, 0.3313, 0.0014], ["Ga", 0.8305, 0.663, 0.9985], ["Ga", 0.8332, 0.1683, 1.0], ["N", 0.1617, 0.6696, 0.0143], ["N", 0.3366, 0.0023, 0.0128], ["N", 0.1695, 0.1671, 0.0137], ["N", 0.333, 0.5007, 0.0142], ["N", 0.4989, 0.8309, 0.0134], ["N", 0.5019, 0.3375, 0.0134], ["N", 0.667, 0.6655, 0.0139], ["N", 0.8339, 0.0018, 0.0134], ["N", 0.6678, 0.1658, 0.0144], ["N", 0.8318, 0.4993, 0.0141], ["N", 0.9975, 0.8337, 0.0123], ["N", 0.9998, 0.3365, 0.0135], ["Ga", 0.1652, 0.667, 0.0555], ["Ga", 0.3339, 0.0003, 0.0546], ["Ga", 0.1672, 0.1663, 0.055], ["Ga", 0.3338, 0.4999, 0.0555], ["Ga", 0.5004, 0.8335, 0.0551], ["Ga", 0.5001, 0.3341, 0.055], ["Ga", 0.6669, 0.6661, 0.055], ["Ga", 0.8337, 0.0004, 0.0549], ["Ga", 0.667, 0.1664, 0.0554], ["Ga", 0.8334, 0.5004, 0.0551], ["Ga", 0.9992, 0.8331, 0.0544], ["Ga", 0.9997, 0.3341, 0.055], ["N", 0.0, 0.5, 0.0688], ["N", 0.1667, 0.8333, 0.0688], ["N", 0.0, 0.0, 0.0688], ["N", 0.1667, 0.3333, 0.0688], ["N", 0.3333, 0.6667, 0.0688], ["N", 0.3333, 0.1667, 0.0688], ["N", 0.5, 0.5, 0.0688], ["N", 0.6667, 0.8333, 0.0688], ["N", 0.5, 0.0, 0.0688], ["N", 0.6667, 0.3333, 0.0688], ["N", 0.8333, 0.6667, 0.0688], ["N", 0.8333, 0.1667, 0.0688], ["Ga", 0.0, 0.5, 0.1105], ["Ga", 0.1667, 0.8333, 0.1105], ["Ga", 0.0, 0.0, 0.1105], ["Ga", 0.1667, 0.3333, 0.1105], ["Ga", 0.3333, 0.6667, 0.1105], ["Ga", 0.3333, 0.1667, 0.1105], ["Ga", 0.5, 0.5, 0.1105], ["Ga", 0.6667, 0.8333, 0.1105], ["Ga", 0.5, 0.0, 0.1105], ["Ga", 0.6667, 0.3333, 0.1105], ["Ga", 0.8333, 0.6667, 0.1105], ["Ga", 0.8333, 0.1667, 0.1105], ["N", 0.1667, 0.6667, 0.1241], ["N", 0.3333, 1.0, 0.1241], ["N", 0.1667, 0.1667, 0.1241], ["N", 0.3333, 0.5, 0.1241], ["N", 0.5, 0.8333, 0.1241], ["N", 0.5, 0.3333, 0.1241], ["N", 0.6667, 0.6667, 0.1241], ["N", 0.8333, 1.0, 0.1241], ["N", 0.6667, 0.1667, 0.1241], ["N", 0.8333, 0.5, 0.1241], ["N", 0.0, 0.8333, 0.1241], ["N", 1.0, 0.3333, 0.1241], ["Ga", 0.1667, 0.6667, 0.1657], ["Ga", 0.3333, 1.0, 0.1657], ["Ga", 0.1667, 0.1667, 0.1657], ["Ga", 0.3333, 0.5, 0.1657], ["Ga", 0.5, 0.8333, 0.1657], ["Ga", 0.5, 0.3333, 0.1657], ["Ga", 0.6667, 0.6667, 0.1657], ["Ga", 0.8333, 1.0, 0.1657], ["Ga", 0.6667, 0.1667, 0.1657], ["Ga", 0.8333, 0.5, 0.1657], ["Ga", 0.0, 0.8333, 0.1657], ["Ga", 1.0, 0.3333, 0.1657], ["N", 0.0, 0.5, 0.1793], ["N", 0.1667, 0.8333, 0.1793], ["N", 0.0, 0.0, 0.1793], ["N", 0.1667, 0.3333, 0.1793], ["N", 0.3333, 0.6667, 0.1793], ["N", 0.3333, 0.1667, 0.1793], ["N", 0.5, 0.5, 0.1793], ["N", 0.6667, 0.8333, 0.1793], ["N", 0.5, 0.0, 0.1793], ["N", 0.6667, 0.3333, 0.1793], ["N", 0.8333, 0.6667, 0.1793], ["N", 0.8333, 0.1667, 0.1793], ["Ga", 0.0, 0.5, 0.2209], ["Ga", 0.1667, 0.8333, 0.2209], ["Ga", 0.0, 0.0, 0.2209], ["Ga", 0.1667, 0.3333, 0.2209], ["Ga", 0.3333, 0.6667, 0.2209], ["Ga", 0.3333, 0.1667, 0.2209], ["Ga", 0.5, 0.5, 0.2209], ["Ga", 0.6667, 0.8333, 0.2209], ["Ga", 0.5, 0.0, 0.2209], ["Ga", 0.6667, 0.3333, 0.2209], ["Ga", 0.8333, 0.6667, 0.2209], ["Ga", 0.8333, 0.1667, 0.2209], ["N", 0.1667, 0.6667, 0.2345], ["N", 0.3333, 1.0, 0.2345], ["N", 0.1667, 0.1667, 0.2345], ["N", 0.3333, 0.5, 0.2345], ["N", 0.5, 0.8333, 0.2345], ["N", 0.5, 0.3333, 0.2345], ["N", 0.6667, 0.6667, 0.2345], ["N", 0.8333, 1.0, 0.2345], ["N", 0.6667, 0.1667, 0.2345], ["N", 0.8333, 0.5, 0.2345], ["N", 0.0, 0.8333, 0.2345], ["N", 1.0, 0.3333, 0.2345], ["H", 0.3333, 1.0, 0.2562], ["H", 0.1667, 0.1667, 0.2562], ["H", 0.3333, 0.5, 0.2562], ["H", 0.5, 0.8333, 0.2562], ["H", 0.6667, 0.6667, 0.2562], ["H", 0.6667, 0.1667, 0.2562], ["H", 0.8333, 0.5, 0.2562], ["H", 0.0, 0.8333, 0.2562], ["H", 1.0, 0.3333, 0.2562], ["O", 0.4525, 0.5907, 0.7165], ["Ga", 0.3238, 0.6484, 0.8956], ["Ga", 0.837, 0.8312, 0.6504], ["O", 0.4702, 0.4686, 0.8512], ["O", 0.0632, 0.1766, 0.9086], ["O", 0.614, 0.3787, 0.7312], ["O", 0.5627, 0.1047, 0.7882], ["O", 0.3498, 0.2267, 0.9058], ["O", 0.7374, 0.1415, 0.8663], ["O", 0.3667, 0.6443, 0.8577], ["O", 0.0732, 0.8307, 0.7264], ["O", 0.3571, 0.1769, 0.9602], ["O", 0.2759, 0.632, 0.9642], ["O", 0.4602, 0.7115, 0.9237], ["O", 0.893, 0.8704, 0.7975], ["O", 0.2934, 0.3325, 0.7345], ["Ga", 0.9843, 0.8614, 0.7604], ["O", 0.8499, 0.9674, 0.8608], ["O", 0.9078, 0.7342, 0.9003], ["Ga", 0.26, 0.2452, 0.6577], ["Y", 0.1828, 0.0234, 0.9332], ["O", 0.0055, 0.9639, 0.6351], ["O", 0.6313, 0.862, 0.8245], ["Ga", 0.2523, 0.8802, 0.7214], ["O", 0.6952, 0.0095, 0.9161], ["Ga", 0.008, 0.1836, 0.9451], ["Ga", 0.6857, 0.2837, 0.7114], ["O", 0.2848, 0.9093, 0.6817], ["O", 0.5476, 0.8589, 0.7571], ["O", 0.9139, 0.5036, 0.7368], ["O", 0.8156, 0.6588, 0.6358], ["Ga", 0.4469, 0.7506, 0.7262], ["O", 0.4653, 0.9106, 0.8722], ["Ga", 0.5708, 0.0414, 0.7541], ["O", 0.8149, 0.3458, 0.6824], ["O", 0.8119, 0.3276, 0.7992], ["Ga", 0.0036, 0.0193, 0.7029], ["Ga", 0.9906, 0.7909, 0.8158], ["O", 0.1747, 0.6746, 0.9072], ["O", 0.0414, 0.508, 0.6339], ["Ga", 0.4954, 0.7878, 0.7952], ["O", 0.1528, 0.2983, 0.6372], ["O", 0.5482, 0.006, 0.9617], ["O", 0.1887, 0.2856, 0.8567], ["Ga", 0.657, 0.9508, 0.8778], ["O", 0.6602, 0.3365, 0.856], ["Ga", 0.0365, 0.5377, 0.8322], ["O", 0.6554, 0.3457, 0.6342], ["Ga", 0.0843, 0.7753, 0.8816], ["O", 0.3123, 0.1388, 0.6357], ["Y", 0.4644, 0.6426, 0.664], ["O", 0.6728, 0.8155, 0.9617], ["Ga", 0.7864, 0.3224, 0.8788], ["O", 0.8008, 0.63, 0.9602], ["O", 0.239, 0.5327, 0.677], ["O", 0.2221, 0.9446, 0.8947], ["O", 0.073, 0.3982, 0.7158], ["Ga", 0.0838, 0.5701, 0.7199], ["O", 0.4372, 0.1252, 0.8318], ["Ga", 0.6278, 0.2391, 0.817], ["O", 0.5636, 0.1461, 0.6858], ["O", 0.9276, 0.145, 0.8187], ["Ga", 0.6965, 0.1686, 0.9368], ["O", 0.0331, 0.0341, 0.7422], ["Ga", 0.1498, 0.6744, 0.9455], ["Ga", 0.3188, 0.5045, 0.9473], ["O", 0.395, 0.0112, 0.7431], ["O", 0.1535, 0.7081, 0.8513], ["O", 0.9842, 0.5299, 0.9603], ["Ga", 0.954, 0.2919, 0.7972], ["Y", 0.9675, 0.2001, 0.865], ["O", 0.4779, 0.5083, 0.96], ["Ga", 0.4998, 0.4338, 0.7135], ["O", 0.0191, 0.032, 0.9603], ["O", 0.2773, 0.4675, 0.9091], ["O", 0.6456, 0.7609, 0.8826], ["O", 0.8265, 0.6915, 0.7515], ["Ga", 0.6867, 0.2153, 0.6536], ["O", 0.5367, 0.0326, 0.637], ["Ga", 0.5027, 0.2849, 0.9338], ["Y", 0.872, 0.6514, 0.7083], ["Ga", 0.1827, 0.9673, 0.6553], ["O", 0.943, 0.1458, 0.6972], ["O", 0.2552, 0.2099, 0.7907], ["O", 0.1726, 0.8416, 0.9597], ["Y", 0.3345, 0.0431, 0.7919], ["O", 0.9588, 0.4061, 0.8607], ["Y", 0.4284, 0.0957, 0.8772], ["Ga", 0.5717, 0.878, 0.9414], ["O", 0.1521, 0.813, 0.6344], ["Ga", 0.8035, 0.4758, 0.9416], ["O", 0.9373, 0.6043, 0.8111], ["O", 0.8796, 0.8449, 0.6882], ["Ga", 0.8244, 0.9548, 0.8203], ["O", 0.6707, 0.3129, 0.9624], ["O", 0.1206, 0.8739, 0.7862], ["O", 0.6523, 0.5467, 0.6863], ["Ga", 0.1596, 0.2052, 0.7595], ["O", 0.0531, 0.6344, 0.6857], ["O", 0.504, 0.8371, 0.691], ["Ga", 0.921, 0.2266, 0.7295], ["O", 0.3708, 0.3843, 0.6824], ["O", 0.2621, 0.7132, 0.7306], ["O", 0.8315, 0.2023, 0.636], ["Ga", 0.5504, 0.6679, 0.8455], ["Ga", 0.6296, 0.4717, 0.8398], ["O", 0.7316, 0.6648, 0.8408], ["O", 0.5015, 0.5016, 0.6336], ["Ga", 0.3453, 0.793, 0.8441], ["Ga", 0.2492, 0.304, 0.8929], ["O", 0.3421, 0.7097, 0.636], ["Y", 0.0073, 0.3455, 0.6653], ["O", 0.6087, 0.3944, 0.8039], ["O", 0.8513, 0.1809, 0.9602], ["O", 0.0164, 0.8499, 0.8521], ["Ga", 0.8383, 0.7944, 0.8702], ["O", 0.4571, 0.6132, 0.8052], ["O", 0.7331, 0.1756, 0.7352], ["O", 0.1664, 0.0861, 0.6818], ["O", 0.1655, 0.3368, 0.962], ["O", 0.3637, 0.8335, 0.8065], ["Ga", 0.6543, 0.4991, 0.6492], ["Ga", 0.1683, 0.6671, 0.6542], ["Y", 0.7893, 0.4982, 0.7747], ["Y", 0.6629, 0.6597, 0.9289], ["O", 0.6707, 0.813, 0.6378], ["O", 0.5483, 0.1617, 0.9158], ["O", 0.1144, 0.4478, 0.8112], ["O", 0.6408, 0.4569, 0.92], ["Ga", 0.2601, 0.4377, 0.7085], ["Ga", 0.4672, 0.9629, 0.6729], ["O", 0.8265, 0.3472, 0.9168], ["Y", 0.2982, 0.3988, 0.8189], ["O", 0.0105, 0.2461, 0.7634]]}, "definitions": "The barrier for holes is the channel's valence edge less the insulator's, and that for electrons is the insulator's conduction edge less the channel's. By our own rule, the glass's valence edge passes over one filled level for every 20 anions, which in oxides usually puts it 0.2 to 0.7 eV under the highest, and with nitrogen can put it further. Its conduction edge passes over up to as many empty levels that are spread over fewer than ten atoms.", "run_times": ["r²SCAN and HSE06 on the channel's crystal (4 atoms): 11 s on 16 vCPUs (Intel Xeon).", "melt, quench and vibrations of the glass with PET-MAD, 6 runs (115 atoms): 2,628 to 3,649 s each on 4 vCPUs (AMD EPYC).", "r²SCAN relaxation of the glass in the DFT code, 6 runs (115 atoms): 201 to 495 s each on 16 vCPUs (AMD EPYC).", "levels of the glass in the DFT code, once with HSE06 and twice with dielectric-dependent PBE0, 6 runs (115 atoms): 337 to 720 s each on 16 vCPUs (AMD EPYC, Intel Xeon).", "melt and quench of the insulator on the channel with PET-MAD, 10 runs (302 atoms): 763 to 1,830 s each on 16 vCPUs (AMD EPYC, Intel Xeon).", "r²SCAN relaxation of the stack in the DFT code, 10 runs (392 atoms): 367 to 997 s each on 16 vCPUs (Intel Xeon)."]}